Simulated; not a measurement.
{"material": "amorphous SiO₂/largely crystalline HfO₂ with an oxide layer of 75% Gd and 25% Ca", "family": "dipole layers between amorphous silica and largely crystalline hafnia", "design": {"dopant": "Gd", "codopant": "Ca", "share": 25}, "added_cations_1e14_per_cm2": {"Ca": 1.81, "Gd": 5.44}, "method": "Learned potentials made this structure. NEP89 quenched the two films, and PET-MAD relaxed them, and then, with every mass set to 25 u, melted the middle of the stack at 5000 K, held it at 3200 K for 4.5 ps, cooled it to 1400 K in 9 ps and then to 100 K, and relaxed it. r²SCAN in VASP at 420 eV (PAW, Γ point, dipole correction) then relaxed it for up to 12 steps, towards 0.12 eV/Å. Atoms tagged 0 stayed where the potentials put them, and those tagged 2 moved as one body. A threshold shift is the vacuum step of a blank, which is the same stack with a layer of HfO₂, less this stack's. The learned potential is poor for open 4f shells, so it melted Y in place of Gd, and only the DFT relaxation tells the two apart. There Gd is trivalent, with its 4f electrons held in the core, so their levels are left out of the gap. Our DFT code has no PAW file of Eu, Gd or Yb with 4f in the core, so VASP calculated these cells. The undoped ones are our DFT code's.", "check_against_measurements": "This method missed its check: for six elements, differences between mean shifts were 0.32 V off, where 0.25 was allowed and predicting no change gives 0.44. That supports a large change's direction, and not its size. The other quantities are unchecked. No measured shift was compared for Ca. Measured with Gd alone, in other stacks: about −0.35 V from a cap of unknown dose, though +0.11 V without the gate's silicon overlayer (Caraveo-Frescas et al., Applied Physics Letters, 2012).", "limits": "There is no silicon channel, gate metal or fixed charge, and the layer was put at the interface by hand. The potentials have no explicit long-range electrostatics. PET-MAD's energies favour large dipoles more than r²SCAN's do, so it probably exaggerates differences between layers. The slab's free faces can set its gap. The melt's height is fixed by an assumed volume for each oxide, which the added thickness mostly repeats.", "note": "This is one small glass. Its step scatters from glass to glass by 0.6 to 1.2 V, depending on the layer, so only the mean of many is a prediction. A state's shares are of its weight inside VASP's PAW spheres, and another division would give other shares.", "zero_of_the_shifts": "The blank only adds HfO₂ to HfO₂, which should shift nothing, yet its vacuum step lies 0.26 ± 0.05 V from that of the stack with no layer, for an unknown cause. So the zero of these shifts is unsure by about that much, and those from the blank were mostly more negative than the measured ones.", "threshold_shift_of_all_cells_V": {"mean": -0.67, "standard_error": 0.079, "cells": 127, "mean_from_the_stack_with_no_layer": -0.409}, "r2SCAN": {"vacuum_step_hafnia_less_silica_eV": -0.659, "slab_gap_eV": 4.001, "highest_filled_state_shares": {"O": 0.93, "Si": 0.0, "Hf": 0.0, "Ca": 0.01, "Gd": 0.06}, "lowest_empty_state_shares": {"O": 0.2, "Si": 0.09, "Hf": 0.61, "Ca": 0.0, "Gd": 0.11}, "threshold_shift_V": -0.307, "largest_force_left_eV_per_angstrom": 0.309, "dopants": {"Ca": {"effective_coordination_number": 5.43, "oxygen_bond_angstrom": 2.347, "share_of_its_oxygens_on_Si": 0.42, "share_of_its_oxygens_on_Hf": 0.67}, "Gd": {"effective_coordination_number": 5.26, "oxygen_bond_angstrom": 2.288, "share_of_its_oxygens_on_Si": 0.57, "share_of_its_oxygens_on_Hf": 0.48}}, "Si_O_Si_bridges": 40, "oxygens_on_one_Si": 16, "O_O_bonds": 0}, "HSE06_on_that_structure": {"slab_gap_eV": 5.003}, "structure_from_the_learned_potentials": {"cell_angstrom": [10.5, 10.5, 29.0], "elements": "O Si Si Si O O O Si O O O O O O O Si O O Si Si O O Si O O Si O O Si O Si O Si O Si O O O Si O O O O O Si Si O O O Si O O O O Si O O Si O O O O O Si O Si O Si Si Si O O O O Hf O O O Hf Hf O Hf O Hf Hf O O Hf O O O O Hf O O O O Hf Hf O O O Hf O O Hf O O O O Hf O Hf Hf O O Hf Hf Hf O O O O O O O O O Hf O O Hf Hf Hf Hf O O O O Hf O O O O Ca Gd O O O Gd O Gd O Ca Gd O O Gd Gd O O O O", "tags": "0001010110010101001110110111000101111000000100001001010101111010110001011212121111122222121211121222222211212221121212112122121111212212112221111111111111111111111", "positions_angstrom": [[7.743, 0.365, 5.523], [9.655, 6.299, 8.142], [7.18, 1.645, 6.398], [6.056, 6.018, 16.959], [1.966, 5.513, 5.725], [2.305, 3.269, 9.629], [10.245, 7.582, 7.357], [2.381, 9.568, 10.281], [7.361, 10.268, 10.095], [6.762, 8.245, 5.329], [7.498, 1.3, 7.976], [0.098, 2.061, 10.926], [8.402, 5.485, 7.491], [4.785, 6.884, 12.327], [0.429, 5.288, 8.064], [9.661, 2.384, 12.268], [3.124, 0.401, 6.75], [3.268, 7.054, 7.488], [1.047, 8.092, 12.578], [4.352, 2.838, 12.904], [8.601, 8.318, 11.58], [9.973, 4.476, 5.772], [4.756, 7.576, 10.826], [6.257, 8.075, 10.613], [5.882, 6.712, 7.316], [9.207, 6.837, 11.203], [7.331, 6.118, 13.818], [5.637, 3.206, 13.92], [1.796, 0.036, 7.62], [5.55, 1.588, 6.199], [4.544, 6.226, 8.074], [1.221, 8.809, 11.111], [3.195, 3.532, 8.166], [9.515, 6.865, 9.626], [1.431, 3.378, 14.009], [1.293, 1.96, 14.793], [8.361, 5.539, 11.454], [1.057, 1.199, 8.514], [6.973, 10.341, 8.525], [4.412, 6.795, 5.189], [4.245, 4.676, 7.692], [9.366, 8.758, 5.338], [4.045, 2.17, 8.275], [4.892, 3.47, 11.548], [7.913, 9.271, 5.918], [8.308, 4.665, 6.094], [7.144, 5.593, 5.291], [2.264, 9.379, 8.665], [2.89, 3.484, 13.333], [2.872, 6.86, 5.91], [5.365, 10.351, 8.167], [3.763, 8.844, 10.77], [7.734, 9.245, 7.567], [4.547, 6.444, 9.684], [6.051, 6.814, 5.704], [2.342, 0.67, 10.671], [7.751, 3.126, 6.068], [7.26, 9.154, 11.283], [0.948, 9.222, 13.724], [2.346, 7.177, 12.933], [10.441, 6.895, 12.309], [1.903, 3.441, 7.154], [7.005, 5.717, 18.305], [0.908, 4.65, 6.631], [0.116, 3.518, 13.017], [3.804, 7.327, 13.601], [0.64, 10.018, 6.649], [0.274, 8.526, 6.157], [4.538, 0.976, 7.317], [1.446, 1.893, 9.954], [1.712, 7.989, 5.52], [6.882, 9.733, 12.747], [4.264, 1.236, 13.247], [2.28, 5.774, 21.989], [10.289, 2.365, 19.555], [10.253, 2.279, 21.783], [0.894, 7.505, 20.208], [2.28, 9.274, 21.992], [5.111, 2.217, 19.657], [5.388, 5.652, 19.675], [9.258, 4.248, 19.068], [0.091, 5.825, 19.384], [0.79, 9.755, 17.9], [3.746, 9.273, 23.39], [6.41, 0.53, 22.288], [7.526, 2.281, 21.99], [4.998, 5.779, 21.805], [6.41, 7.528, 22.288], [8.952, 3.623, 15.995], [5.041, 0.527, 23.762], [1.143, 4.747, 14.862], [7.856, 4.03, 23.806], [10.331, 9.214, 19.61], [3.792, 2.076, 18.057], [9.872, 7.397, 18.222], [7.523, 9.28, 21.993], [3.94, 6.33, 14.866], [3.746, 2.273, 23.39], [9.003, 2.278, 23.37], [10.295, 7.528, 23.737], [7.855, 0.531, 23.805], [10.251, 5.777, 21.783], [3.745, 5.773, 23.387], [4.998, 9.279, 21.806], [6.366, 3.948, 20.187], [2.526, 0.35, 18.287], [2.598, 7.523, 23.806], [5.86, 9.695, 17.786], [2.598, 4.023, 23.805], [5.041, 7.525, 23.763], [1.166, 0.523, 22.271], [8.562, 9.811, 19.133], [10.45, 8.339, 16.553], [1.166, 4.023, 22.268], [3.745, 0.576, 19.954], [2.598, 0.523, 23.811], [7.85, 3.747, 17.635], [9.003, 5.777, 23.37], [2.512, 3.694, 18.363], [1.412, 5.421, 17.902], [10.296, 4.025, 23.738], [1.888, 7.699, 16.27], [10.294, 0.528, 23.738], [5.041, 4.027, 23.764], [5.868, 7.573, 20.159], [4.999, 2.28, 21.807], [6.287, 0.571, 20.138], [3.425, 8.98, 18.597], [5.046, 9.438, 19.695], [9.472, 7.284, 15.213], [2.281, 2.272, 21.992], [2.377, 5.75, 16.018], [1.165, 7.524, 22.268], [9.002, 9.278, 23.37], [7.557, 0.269, 17.688], [7.525, 5.779, 21.991], [6.295, 4.543, 16.341], [8.983, 1.844, 18.056], [7.856, 7.528, 23.805], [6.41, 4.029, 22.289], [10.251, 9.278, 21.783], [3.162, 0.02, 16.348], [0.757, 0.537, 20.12], [6.288, 7.397, 16.153], [5.053, 2.648, 16.136], [6.976, 1.344, 13.491], [9.022, 9.881, 16.344], [9.356, 1.232, 13.412], [4.082, 8.803, 14.223], [9.65, 1.553, 15.659], [1.08, 3.973, 20.076], [7.585, 8.02, 14.485], [3.941, 4.163, 19.64], [9.393, 5.258, 14.228], [4.206, 8.496, 16.584], [6.459, 2.238, 18.01], [1.195, 2.15, 18.127], [6.589, 4.722, 12.329], [2.642, 0.092, 14.239], [8.114, 2.923, 12.161], [4.605, 6.297, 17.743], [3.279, 4.089, 16.569], [7.275, 1.145, 15.626]]}, "structure_after_r2SCAN": {"cell_angstrom": [10.5, 10.5, 29.0], "elements": "O Si Si Si O O O Si O O O O O O O Si O O Si Si O O Si O O Si O O Si O Si O Si O Si O O O Si O O O O O Si Si O O O Si O O O O Si O O Si O O O O O Si O Si O Si Si Si O O O O Hf O O O Hf Hf O Hf O Hf Hf O O Hf O O O O Hf O O O O Hf Hf O O O Hf O O Hf O O O O Hf O Hf Hf O O Hf Hf Hf O O O O O O O O O Hf O O Hf Hf Hf Hf O O O O Hf O O O O Ca Gd O O O Gd O Gd O Ca Gd O O Gd Gd O O O O", "tags": "0001010110010101001110110111000101111000000100001001010101111010110001011212121111122222121211121222222211212221121212112122121111212212112221111111111111111111111", "positions_angstrom": [[7.743, 0.365, 5.523], [9.655, 6.299, 8.142], [7.18, 1.645, 6.398], [6.398, 5.964, 16.673], [1.966, 5.513, 5.725], [2.328, 3.299, 9.616], [10.245, 7.582, 7.357], [2.445, 9.598, 10.275], [7.46, 10.265, 10.067], [6.762, 8.245, 5.329], [7.498, 1.3, 7.976], [0.123, 2.045, 10.788], [8.402, 5.485, 7.491], [4.917, 6.852, 12.175], [0.429, 5.288, 8.064], [9.721, 2.352, 12.122], [3.124, 0.401, 6.75], [3.268, 7.054, 7.488], [1.147, 8.049, 12.604], [4.485, 2.797, 12.605], [8.615, 8.228, 11.615], [9.973, 4.476, 5.772], [4.837, 7.602, 10.725], [6.333, 8.085, 10.442], [5.882, 6.712, 7.316], [9.303, 6.795, 11.158], [7.523, 6.146, 13.593], [5.705, 3.244, 13.667], [1.796, 0.036, 7.62], [5.55, 1.588, 6.199], [4.544, 6.226, 8.074], [1.326, 8.909, 11.216], [3.195, 3.532, 8.166], [9.543, 6.98, 9.578], [1.584, 3.334, 13.744], [1.492, 1.919, 14.536], [8.582, 5.406, 11.276], [1.057, 1.199, 8.514], [6.973, 10.341, 8.525], [4.412, 6.795, 5.189], [4.245, 4.676, 7.692], [9.366, 8.758, 5.338], [4.045, 2.17, 8.275], [5.038, 3.403, 11.247], [7.913, 9.271, 5.918], [8.308, 4.665, 6.094], [7.144, 5.593, 5.291], [2.264, 9.379, 8.665], [2.982, 3.394, 12.952], [2.872, 6.86, 5.91], [5.365, 10.351, 8.167], [3.841, 8.865, 10.704], [7.734, 9.245, 7.567], [4.56, 6.43, 9.66], [6.051, 6.814, 5.704], [2.427, 0.707, 10.629], [7.751, 3.126, 6.068], [7.325, 9.115, 11.212], [1.001, 9.083, 13.852], [2.472, 7.14, 12.856], [10.552, 6.883, 12.234], [1.903, 3.441, 7.154], [7.4, 5.688, 17.99], [0.908, 4.65, 6.631], [0.2, 3.461, 12.858], [3.969, 7.288, 13.45], [0.64, 10.018, 6.649], [0.274, 8.526, 6.157], [4.538, 0.976, 7.317], [1.498, 1.908, 9.915], [1.712, 7.989, 5.52], [6.9, 9.693, 12.643], [4.473, 1.198, 12.986], [2.724, 5.708, 21.619], [10.662, 2.332, 19.233], [10.697, 2.212, 21.412], [1.328, 7.44, 19.862], [2.724, 9.208, 21.622], [5.461, 2.166, 19.332], [5.782, 5.597, 19.35], [9.659, 4.194, 18.773], [0.46, 5.798, 19.066], [1.109, 9.755, 17.51], [4.19, 9.207, 23.019], [6.854, 0.464, 21.917], [7.97, 2.215, 21.62], [5.442, 5.713, 21.435], [6.854, 7.462, 21.918], [9.231, 3.538, 15.798], [5.485, 0.461, 23.392], [1.354, 4.708, 14.59], [8.3, 3.964, 23.436], [10.742, 9.13, 19.238], [4.09, 2.023, 17.79], [10.297, 7.372, 17.909], [7.967, 9.213, 21.622], [4.206, 6.281, 14.676], [4.19, 2.206, 23.019], [9.447, 2.212, 23.0], [10.739, 7.462, 23.367], [8.299, 0.465, 23.435], [10.695, 5.711, 21.412], [4.189, 5.707, 23.017], [5.442, 9.212, 21.436], [6.791, 3.884, 19.814], [2.843, 0.321, 18.041], [3.042, 7.456, 23.435], [6.177, 9.62, 17.498], [3.042, 3.957, 23.435], [5.485, 7.458, 23.392], [1.61, 0.457, 21.9], [8.962, 9.719, 18.854], [10.791, 8.332, 16.172], [1.61, 3.957, 21.897], [4.149, 0.528, 19.661], [3.042, 0.457, 23.44], [8.155, 3.69, 17.436], [9.447, 5.711, 23.0], [2.866, 3.643, 18.074], [1.766, 5.358, 17.617], [10.74, 3.959, 23.368], [2.203, 7.607, 16.016], [10.737, 0.462, 23.368], [5.485, 3.961, 23.393], [6.261, 7.517, 19.815], [5.443, 2.214, 21.436], [6.701, 0.494, 19.75], [3.718, 8.947, 18.346], [5.391, 9.371, 19.372], [9.731, 7.159, 15.04], [2.725, 2.206, 21.621], [2.602, 5.661, 15.748], [1.609, 7.458, 21.897], [9.446, 9.211, 23.0], [7.84, 0.203, 17.522], [7.969, 5.712, 21.62], [6.639, 4.482, 16.072], [9.261, 1.786, 17.858], [8.3, 7.462, 23.434], [6.854, 3.963, 21.918], [10.695, 9.212, 21.412], [3.458, 0.012, 16.095], [1.212, 0.465, 19.749], [6.578, 7.362, 15.901], [5.335, 2.609, 15.887], [7.066, 1.328, 13.307], [9.237, 9.786, 16.097], [9.47, 1.138, 13.189], [4.256, 8.78, 13.989], [9.882, 1.436, 15.44], [1.482, 3.917, 19.75], [7.891, 8.069, 14.3], [4.348, 4.096, 19.308], [9.508, 5.149, 14.106], [4.494, 8.427, 16.328], [6.757, 2.194, 17.724], [1.516, 2.13, 17.798], [6.688, 4.754, 12.116], [2.865, 0.09, 14.042], [8.194, 2.918, 12.038], [4.962, 6.22, 17.492], [3.56, 4.026, 16.251], [7.485, 1.094, 15.412]]}, "run_times": ["melt and quench of 2 cells with the learned potential PET-MAD, 64 runs (163 atoms): 2,271 to 5,568 s each on 4 vCPUs (AMD EPYC, Intel Xeon).", "r²SCAN relaxation in VASP, 127 runs (163 atoms): 936 to 10,244 s each on 16 vCPUs (AMD EPYC, Intel Xeon).", "HSE06 single point in VASP, 4 runs (163 atoms): 1,462 to 2,427 s each on 16 vCPUs (AMD EPYC, Intel Xeon)."]}